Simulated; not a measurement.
{"formula": "ZnO", "space_group": "P6_3mc", "property": "a dopant's or impurity's charge states, levels and formation energy", "of": {"defect": "Sn on Zn's site"}, "series": ["Guests on Zn's site in ZnO (P6_3mc)", "Sn on Zn's site in different crystals"], "results": {"r²SCAN": {"method": {"name": "r²SCAN supercell at one k-point, searched from several starting structures in PBEsol, corrected for its size, and set against HSE06's band edges, with the energies of the states that are stable or nearly so from a larger supercell of 140 atoms", "program": "VASP 6.6.1 for the supercells and the alignment of the band edges, and our DFT code for the host's permittivities, gap in HSE06 and competing phases, with our own scripts for the search, the relaxations and the size correction", "known_error": "As it's run here, against 16 measured levels of s and p elements on a site (12 in Si or Ge), this method was 0.09 eV off on average, or 7% of the gap (34% at worst), where guessing mid-gap is 31% off. That passed our mark. It gave no value for 2 more. The tests of the method as it's run here weren't blind: the calculation, and our rules for which values count, were refined after results on those cases had been seen, though nothing was fitted to them. Formation energies were checked only for 8 interstitial 3d metals in Si, and were 0.43 eV (16%) from measured ones on average, and mostly too low.", "formation_energies": "They are VASP's, all lowered by 0.15 eV, which is our DFT code's difference from it on single points at a charge of +2, each with its own elements. That is because VASP's PAW files here are lighter."}, "values": {"host_band_gap_in_HSE06_eV": 2.54, "stable_charges": [2, 1, 0], "further_charges_may_be_stable": true, "transition_levels": [{"charges": "+2/+1", "rests_on": "a hydrogen-like model with r²SCAN's band mass", "above_valence_band_eV": 2.41, "below_conduction_band_eV": 0.13, "kind": "shallow donor"}, {"charges": "+1/0", "above_valence_band_eV": null, "below_conduction_band_eV": null}], "formation_energy_with_fermi_level_at_valence_band_top_eV": {"+2": -3.27, "+1": -0.86, "0": 1.65}, "formation_energy_with_fermi_level_in_mid_gap_eV": -0.73, "growth_for_these_energies": {"favours_the_defect": "most", "chemical_potentials_from_elements_at_0_K_eV": {"Sn": 0.0, "Zn": -0.48}, "in_equilibrium_with": ["elemental Sn", "solid SnO₂ from the Materials Project"]}}, "bader_charges": {"method": "Bader's partition of r²SCAN's density in our DFT code, on VASP's structures and spins, in units of e. They are usually much smaller than formal charges.", "by_the_cell's_charge": {"+2": {"guest": 2.39, "atom_that_it_replaces": 1.29, "nearest_neighbours": [{"element": "O", "count": 4, "mean_charge": -1.27, "in_the_perfect_crystal": -1.29}]}}}, "second_code": {"method": "Our DFT code repeated the stable states in r²SCAN as single points on VASP's structures and spins, with its own PAW files and its own energies of the elements. It then searched each for a lower electronic state, with the spin free and the atoms held. The structures, the band edges, any change in a larger supercell and any hydrogen-like estimate are taken from the first calculation, so those aren't checked.", "formation_energy_from_the_elements_in_mid_gap": {"dft_eV": -0.25, "difference_as_percent": -143.3}, "search_by_charge": {"+2": "It found no state more than 0.05 eV lower."}}}, "HSE06": {"method": {"name": "HSE06 supercell at one k-point, with the atoms relaxed from where r²SCAN left them after a search in PBEsol, and corrected for its size, with r²SCAN's changes of energy in a larger supercell of 140 atoms", "program": "Our DFT code, after the semilocal runs in VASP 6.6.1, with our own scripts for the search, the relaxations and the size correction", "known_error": "As it's run here, against 18 measured levels of s and p elements on a site (13 in Si or Ge), this method was 0.08 eV off on average, or 9% of the gap (36% at worst), and mostly too high, where guessing mid-gap is 32% off. That passed our mark. The tests of the method as it's run here weren't blind: the calculation, and our rules for which values count, were refined after results on those cases had been seen, though nothing was fitted to them."}, "values": {"host_band_gap_eV": 2.54, "stable_charges": [2, 1, 0], "further_charges_may_be_stable": true, "transition_levels": [{"charges": "+2/+1", "above_valence_band_eV": 2.29, "below_conduction_band_eV": 0.25, "doubt": "One of its states may have a widely spread carrier, so it is less sure"}, {"charges": "+1/0", "above_valence_band_eV": null, "below_conduction_band_eV": null}]}}, "DD-RSH-CAM": {"method": {"name": "DD-RSH-CAM supercell at one k-point, with the atoms relaxed from where r²SCAN left them after a search in PBEsol, and corrected for its size, with r²SCAN's changes of energy in a larger supercell of 140 atoms", "program": "Our DFT code, after the semilocal runs in VASP 6.6.1, with our own scripts for the search, the relaxations and the size correction", "known_error": "As it's run here, against 16 measured levels of s and p elements on a site (13 in Si or Ge), this method was 0.10 eV off on average, or 10% of the gap (42% at worst), and mostly too high, where guessing mid-gap is 31% off. That passed our mark. It gave no value for 2 more. The tests of the method as it's run here weren't blind: the calculation, and our rules for which values count, were refined after results on those cases had been seen, though nothing was fitted to them."}, "values": {"host_band_gap_eV": 3.94, "stable_charges": [2, 1, 0], "further_charges_may_be_stable": true, "transition_levels": [{"charges": "+2/+1", "above_valence_band_eV": 3.39, "below_conduction_band_eV": 0.55, "doubt": "One of its states may have a widely spread carrier, so it is less sure"}, {"charges": "+1/0", "above_valence_band_eV": 3.72, "below_conduction_band_eV": 0.22, "doubt": "One of its states may have a widely spread carrier, so it is less sure"}]}}}, "formation_energy_from_the_elements_in_mid_gap": {"about": "The guest comes from its element at 0 K, and any atom that it replaces returns to its own, so no compound limits their chemical potentials. The Fermi level is in the middle of HSE06's gap, and each method has its own lowest charge there. The elements have r²SCAN's structures and magnetic orders in each method, but for weak moments and moves worth under 0.05 eV, and any change that r²SCAN found in a larger supercell is added in each. Unless it's noted otherwise, the r²SCAN and rev-vdW-DF2 values are VASP's, shifted by our DFT code's difference from it on single points in r²SCAN. The HSE06 value comes from the same code and supercells as its levels, with no dispersion forces. The rev-vdW-DF2 value comes from single points in VASP on r²SCAN's structures and spins, at each charge within 0.5 eV of the lowest in r²SCAN. HSE06's and rev-vdW-DF2's formation energies haven't been checked against measurements.", "r²SCAN": {"program": "VASP, shifted towards our DFT code", "charge": 2, "energy_eV": -0.25}, "HSE06": {"program": "our DFT code", "charge": 2, "energy_eV": -0.1, "by_charge_with_fermi_level_at_valence_band_top_eV": {"+2": -2.64, "+1": -0.35}}, "rev-vdW-DF2": {"program": "VASP, shifted towards our DFT code", "charge": 2, "energy_eV": -0.29}, "agreement": {"on_the_sign": "too near zero to tell", "spread_eV": 0.19, "spread_as_percent_of_the_mean_size": 89}}, "explaining_quantities": {"about": "These are for the first supercell, and the charges that came out stable, except those whose energy is only an estimate. Each functional relaxes from the last one's structure, and stops once it's predicted to gain under 8 meV more (16 in r²SCAN, after its first step), so distances may be a few hundredths of an Å off its own minimum, or still the last one's. One k-point can split bonds that should be equal, by as much as 6% for a soft centre in a narrow gap, and so a splitting of that size doesn't show a real distortion. A guest's move off its site may be false too. Orbitals are Kohn–Sham ones at the supercell's one k-point, which misses the band edges, and count from that functional's own valence-band top with no correction for the cell's charge, so they aren't transition levels. The nearest atoms needn't all be bonded.", "host_band_edges_on_r²SCAN's_structure_with_the_mean_potentials_aligned": {"r²SCAN": {"valence_band_top_eV": 0.0, "conduction_band_bottom_eV": 1.23}, "HSE06": {"valence_band_top_eV": -0.91, "conduction_band_bottom_eV": 1.63}}, "host_static_permittivity_in_r²SCAN_principal_values": [8.8, 8.8, 9.7], "r²SCAN": {"moments_and_shares": "within VASP's atomic spheres", "nearest_atoms_of_the_replaced_atom_Å": {"O": [1.97, 1.97, 1.97, 1.98]}, "by_charge": {"+2": {"nearest_atoms_Å": {"O": [1.96, 1.97, 1.97, 1.98]}, "guest_off_its_site_Å": 0.02, "largest_move_of_a_host_atom_Å": 0.12, "the_cell's_moment_μB": 0, "highest_filled_orbital": {"eV": -0.17, "percent_on_the_guest": 0}, "lowest_empty_orbital": {"eV": 1.72, "percent_on_the_guest": 10}}}}, "HSE06": {"moments_and_shares": "Hirshfeld's and Voronoi's, in our DFT code", "nearest_atoms_of_the_replaced_atom_Å": {"O": [1.97, 1.97, 1.97, 1.98]}, "by_charge": {"+2": {"nearest_atoms_Å": {"O": [1.96, 1.96, 1.96, 1.97]}, "guest_off_its_site_Å": 0.03, "largest_move_of_a_host_atom_Å": 0.12, "the_cell's_moment_μB": 0, "highest_filled_orbital": {"eV": -0.2, "percent_on_the_guest": 0}, "lowest_empty_orbital": {"eV": 2.98, "percent_on_the_guest": 9}}, "+1": {"nearest_atoms_Å": {"O": [2.0, 2.0, 2.0, 2.02]}, "guest_off_its_site_Å": 0.01, "largest_move_of_a_host_atom_Å": 0.1, "the_cell's_moment_μB": 1, "moment_on_the_guest_μB": 0.18, "highest_filled_orbital": {"eV": 2.42, "percent_on_the_guest": 16}, "lowest_empty_orbital": {"eV": 3.0, "percent_on_the_guest": 9}}}}, "DD-RSH-CAM": {"moments_and_shares": "Hirshfeld's and Voronoi's, in our DFT code", "nearest_atoms_of_the_replaced_atom_Å": {"O": [1.97, 1.97, 1.97, 1.98]}, "by_charge": {"+2": {"nearest_atoms_Å": {"O": [1.94, 1.95, 1.95, 1.96]}, "guest_off_its_site_Å": 0.03, "largest_move_of_a_host_atom_Å": 0.11, "the_cell's_moment_μB": 0, "highest_filled_orbital": {"eV": -0.22, "percent_on_the_guest": 0}, "lowest_empty_orbital": {"eV": 4.38, "percent_on_the_guest": 8}}, "+1": {"nearest_atoms_Å": {"O": [1.99, 1.99, 1.99, 2.0]}, "guest_off_its_site_Å": 0.0, "largest_move_of_a_host_atom_Å": 0.1, "the_cell's_moment_μB": 1, "moment_on_the_guest_μB": 0.16, "highest_filled_orbital": {"eV": 3.22, "percent_on_the_guest": 16}, "lowest_empty_orbital": {"eV": 4.43, "percent_on_the_guest": 8}}, "0": {"nearest_atoms_Å": {"O": [2.05, 2.05, 2.05, 2.08]}, "guest_off_its_site_Å": 0.03, "largest_move_of_a_host_atom_Å": 0.13, "the_cell's_moment_μB": 0, "highest_filled_orbital": {"eV": 3.21, "percent_on_the_guest": 17}, "lowest_empty_orbital": {"eV": 5.35, "percent_on_the_guest": 10}}}}}, "structure": {"host": {"relaxed_in": "r²SCAN", "relaxed_by": "our DFT code", "cell": {"a": 3.235, "c": 5.212}, "sites": [["Zn", "2b", "1/3", "2/3", 0], ["O", "2b", "1/3", "2/3", 0.3796]], "starting_structure": "a measured one from the Crystallography Open Database"}, "defect_in_r²SCAN": {"supercell_vectors_Å": [[9.706, 0.0, 0.0], [4.853, 8.406, 0.0], [0.0, 0.0, 10.423]], "the_16_nearest_atoms_from_the_guest_by_charge_Å": {"+2": [["O", 1.62, -0.94, -0.61], ["O", -1.62, -0.93, -0.61], ["O", -0.01, 1.87, -0.61], ["O", -0.01, 0.0, 1.98], ["O", -0.01, 0.0, -3.1], ["Zn", 1.65, -0.96, -2.69], ["Zn", -1.67, -0.96, -2.68], ["Zn", -0.01, 1.92, -2.69], ["Zn", 1.64, -2.89, 0.04], ["Zn", -1.64, -2.89, 0.04], ["Zn", 3.32, 0.03, 0.04], ["Zn", -3.32, 0.03, 0.04], ["Zn", 1.68, 2.87, 0.04], ["Zn", -1.68, 2.87, 0.04], ["Zn", 1.67, -0.98, 2.71], ["Zn", -0.01, 1.94, 2.71]]}}}, "notes": {"on all the methods": ["Charges from +2 to 0 were calculated, in a supercell of 72 atoms whose images lie 9.7 Å apart. There, at one mean-value k-point, away from Γ, VASP relaxed 23 defect structures with PBEsol, and then, with r²SCAN, the best at each charge that the defect held. A relaxation stops, often at its first step in the second functional, once it is predicted to gain under 4 meV more in the first or 8 meV in the second (16 after its first step), and that gain is counted. One that runs out of steps may have up to 50 meV left. The size correction (after Kumagai and Oba) uses a static permittivity of 8.8 to 9.7 by axis. Of the structures in PBEsol, 12 began from random distortions, at charges of +2, +1 and 0. Where PBEsol left other forms near the best there, the lowest few were relaxed in r²SCAN too. That stage found no clearly lower state that is counted.", "Only the nearest neighbours are listed, so longer bonds may be left out.", "Every value leaves out spin–orbit coupling, which in r²SCAN narrows the host's gap by 0.02 eV (2%).", "The host was relaxed with its symmetry kept. On a coarser k-mesh that both codes took, VASP's gap with the supercell's PAW files differs from our DFT code's in HSE06 by −0.058 eV (−2.3%), and in DD-RSH-CAM by −0.083 eV (−2.1%). The conduction-band bottom is set by our DFT code's gap, so depths below it from VASP's cells would change by as much against VASP's own.", "DD-RSH-CAM's share of exact exchange comes from the electronic permittivity in r²SCAN, and wasn't made self-consistent. Fitted to the screening in the random-phase approximation on r²SCAN's bands, its inverse range is 1.40 Å⁻¹.", "The search can still miss a lower structure. In 91 settled defects of a random sample, twelve further random starting structures at each charge that they held lowered the least energy at some Fermi level by over 0.1 eV in 11, in r²SCAN's first supercell. The median of those falls was 0.4 eV (17% of the gap), and the largest 1.9 eV. Counting unstable charges too, 27 of 424 states fell by over 0.1 eV. This record's values include no such further random structures.", "To scale any error here, 0.1 eV is 3.9% of this crystal's gap in HSE06. The tests and other runs of ours that the methods' notes cite mostly used earlier builds of the programs."], "on r²SCAN": ["Aligned by the mean electrostatic potential, HSE06's valence-band top lies 0.92 eV below r²SCAN's, and its conduction-band bottom 0.40 eV above r²SCAN's, whose gap is 1.23 eV with the supercell's settings. Unless it is said below, a deep level stays put while those edges move, so its depth changes by that edge's shift.", "With r²SCAN, VASP also relaxed the states that are stable or nearly so in a larger supercell, of 140 atoms whose images lie 12.4 Å apart, and corrected them likewise. That changed their energies by −0.08 eV at +2 and −0.02 eV at +1. The results include those changes, while the structures are the first cell's. Any other charge takes the change of the nearest one that was repeated. Counting from the valence-band top, the first cell alone gave (+2/+1) shallow, about 0.13 eV from the conduction-band bottom by a hydrogen-like model; (+1/0) shallow, about 0.034 eV from the conduction-band bottom by a hydrogen-like model. Not all of that is settled.", "The level (+2/+1) is shallow: no deeper state of its electron was found by a search that began in PBEsol, and a hydrogen-like model with a calculated band mass of 0.2 free-electron masses binds it by roughly 0.13 eV. The level (+1/0) is shallow: no deeper state of its electron was found by a search that began in PBEsol, and a hydrogen-like model with a calculated band mass of 0.2 free-electron masses binds it by roughly 0.034 eV. It isn't clear whether one of its orbitals shifts with a band edge from r²SCAN to HSE06, which leaves its donor level and its acceptor level unsettled.", "At a charge of +2, it has 4 O at 1.97 Å, where Zn had 4 O at 1.97 Å.", "No run was made at a negative charge, since the search stops where PBEsol shows no level of the defect's own for more electrons, so such a state isn't ruled out.", "These numbers aren't settled, and are only for information. Counted from the valence-band top, the runs put the level (+1/0) at 2.51 eV.", "O₂ is taken as no richer than at 1000 K and 1 bar, and all else is at 0 K. With the Fermi level less than 1.64 eV above the valence-band top its energy is below zero, so it would form until it had pushed the Fermi level back.", "HSE06 often makes so wide a gap too narrow, by a few tenths of an eV or, in the widest, by over 2 eV, so levels may lie further from one edge or both than is given, and one just inside the true gap may be missed. The edges' error also passes into the formation energies of charged states, and of those with a shallow or localised carrier.", "The chemical potentials rest on energies at 0 K in r²SCAN, by our DFT code, of the elements, the host and any competing phases, each relaxed within its symmetry and searched for lower magnetic states in small cells. Those phases were picked from lists of known and predicted crystals by earlier calculations and learned potentials' estimates, so one may have been missed. Unmeasured cells that seem to be only the host with a little of the guest weren't counted."], "on HSE06": ["Our DFT code then relaxed the perfect cell and three of the defect's structures in HSE06, on the same lattice. The perfect cell's atoms moved by up to 0.01 Å, which gained 0.00 eV, and the defect's structures were given the same moves beforehand. The valence-band top and the gap of 2.54 eV are HSE06's by our DFT code for the crystal's own cell, whose atoms were relaxed likewise, but on a k-mesh and with its symmetry kept. That hardly changed the gap.", "A carrier that is widely spread in r²SCAN isn't shown to be localised in the hybrid. Such an electron's level is less sure.", "At each structure's end our DFT code searched for a lower electronic state, with the net spin free. The atoms were held in that search, so it can miss a state that is lower only once they have moved. For the states that count it found none more than 0.03 eV lower.", "With r²SCAN, VASP also relaxed the states that are stable or nearly so in a larger supercell, of 140 atoms whose images lie 12.4 Å apart, and corrected them likewise. That changed their energies by −0.08 eV at +2 and −0.02 eV at +1. HSE06 wasn't run in that cell, and its energies at those charges are given the same changes. Any other charge takes the change of the nearest one that was repeated.", "As the Fermi level rises through the gap, the defect's charge goes from +2 to +1, then 0. (+2/+1) lies 2.29 eV above the valence-band top and 0.25 eV below the conduction-band bottom. (+1/0) isn't settled: at a charge of 0, a further electron may well be held like the one before it, but this method can't show by how much. It isn't known whether the defect can turn negative.", "Counting from the valence-band top, the study from r²SCAN's energies, in the same gap, has (+2/+1) shallow, about 0.13 eV from the conduction-band bottom by a hydrogen-like model; (+1/0) shallow, about 0.034 eV from the conduction-band bottom by a hydrogen-like model. Not all of that study's levels are settled.", "At a charge of +2, it has 4 O at 1.96 Å, where Zn had 4 O at 1.97 Å. At a charge of +1, with one unpaired electron, it has 4 O at 2.00 Å, where Zn had 4 O at 1.97 Å.", "The defect's own relaxation in HSE06 gained 0.01 eV at +2, 0.01 eV at +1 and 0.02 eV at 0.", "The following capture's numbers are only for information, and aren't settled, since a carrier has a wide orbital, which so small a cell confines. At a charge of +1 the defect can capture a hole from the valence-band top, which frees 2.29 eV. The atoms then move, by 0.9 amu^½ Å in mass-weighted distance, and give 0.47 eV to phonons, so the emission peaks at 1.82 eV. Of that relaxation, 0.26 eV is the correction for the cell's size, mostly for the ions' polarisation beyond it. The motion and its forces are only those within the cell. By the forces that set off that motion, the phonons' mean energy is 69 meV, and so the Huang–Rhys factor is 6.8. That makes the band 0.43 eV wide at half its height in the cold, and 0.46 eV at 300 K. The two states' parabolas cross 1.7 eV up, which is the classical barrier to capture without light. Any error in HSE06's gap passes into these energies.", "These further numbers aren't settled. By HSE06's own states, at +2, +1 and 0, (+1/0) lies 0.03 eV inside the conduction band.", "HSE06 often makes so wide a gap too narrow, by a few tenths of an eV or, in the widest, by over 2 eV, so levels may lie further from one edge or both than is given, and one just inside the true gap may be missed."], "on DD-RSH-CAM": ["Our DFT code then relaxed the perfect cell and three of the defect's structures in DD-RSH-CAM, on the same lattice. The perfect cell's atoms moved by up to 0.01 Å, which gained 0.01 eV, and the defect's structures were given the same moves beforehand. The valence-band top and the gap of 3.94 eV are DD-RSH-CAM's by our DFT code for the crystal's own cell, whose atoms were relaxed likewise, but on a k-mesh and with its symmetry kept. That hardly changed the gap. DD-RSH-CAM's share of exact exchange falls from 100% at short range to 23% at long range, which is the inverse of the crystal's electronic permittivity, and is half way between at 0.3 Å.", "A carrier that is widely spread in r²SCAN isn't shown to be localised in the hybrid. Such an electron's level is less sure.", "At each structure's end our DFT code searched for a lower electronic state, with the net spin free. The atoms were held in that search, so it can miss a state that is lower only once they have moved. For the states that count it found none more than 0.03 eV lower.", "With r²SCAN, VASP also relaxed the states that are stable or nearly so in a larger supercell, of 140 atoms whose images lie 12.4 Å apart, and corrected them likewise. That changed their energies by −0.08 eV at +2 and −0.02 eV at +1. DD-RSH-CAM wasn't run in that cell, and its energies at those charges are given the same changes. Any other charge takes the change of the nearest one that was repeated.", "As the Fermi level rises through the gap, the defect's charge goes from +2 to +1, then 0. (+2/+1) lies 3.39 eV above the valence-band top and 0.55 eV below the conduction-band bottom. (+1/0) lies 3.72 eV above the valence-band top and 0.22 eV below the conduction-band bottom. No negative state was found to be stable in the gap.", "Counting from the valence-band top, the study from r²SCAN's energies, in HSE06's gap of 2.5 eV, has (+2/+1) shallow, about 0.13 eV from the conduction-band bottom by a hydrogen-like model; (+1/0) shallow, about 0.034 eV from the conduction-band bottom by a hydrogen-like model. Not all of that study's levels are settled.", "At a charge of +2, it has 4 O at 1.95 Å, where Zn had 4 O at 1.97 Å. At a charge of +1, with one unpaired electron, it has 4 O at 1.99 Å, where Zn had 4 O at 1.97 Å. At a charge of 0, it has 4 O at 2.05 to 2.08 Å, where Zn had 4 O at 1.97 Å.", "The defect's own relaxation in DD-RSH-CAM gained 0.05 eV at +2, 0.03 eV at +1 and 0.02 eV at 0.", "The following capture's numbers are only for information, and aren't settled, since a carrier has a wide orbital, which so small a cell confines. At a charge of +1 the defect can capture a hole from the valence-band top, which frees 3.39 eV. The atoms then move, by 0.8 amu^½ Å in mass-weighted distance, and give 0.45 eV to phonons, so the emission peaks at 2.95 eV. Of that relaxation, 0.25 eV is the correction for the cell's size, mostly for the ions' polarisation beyond it. The motion and its forces are only those within the cell. By the forces that set off that motion, the phonons' mean energy is 74 meV, and so the Huang–Rhys factor is 6.0. That makes the band 0.43 eV wide at half its height in the cold, and 0.45 eV at 300 K. The two states' parabolas cross 4.9 eV up, which is the classical barrier to capture without light. Any error in DD-RSH-CAM's gap passes into these energies.", "No run was made at a negative charge, since the search stops where PBEsol shows no level of the defect's own for more electrons, so such a state isn't ruled out.", "In our tests on oxides of Zn, Cd or main-group metals, DD-RSH-CAM's gap was usually wider than the measured one, in nine of them by 0.7 eV on average. So this gap may be too wide, and levels may lie nearer one edge or both than is given."]}, "run_times": ["HSE06 single point, with a search for lower states, in our DFT code (72 atoms): 217 s on 8 vCPUs (AMD EPYC).", "HSE06 relaxation, with a search for lower states, in our DFT code (72 atoms): 137 s on 8 vCPUs (AMD EPYC).", "HSE06 band edges of the host in our DFT code (4 atoms): 7 s on 16 vCPUs (AMD EPYC).", "HSE06 relaxation of the host's own cell in our DFT code (4 atoms): 24 s on 8 vCPUs (Intel Xeon).", "HSE06 band edges of the host in our DFT code (4 atoms): 31 s on 8 vCPUs (Intel Xeon).", "HSE06 relaxation, with a search for lower states, in our DFT code, 3 runs (72 atoms): 15 to 26 s each on one H100.", "DD-RSH-CAM single point, with a search for lower states, in our DFT code (72 atoms): 311 s on 8 vCPUs (AMD EPYC).", "DD-RSH-CAM relaxation, with a search for lower states, in our DFT code (72 atoms): 222 s on 8 vCPUs (AMD EPYC).", "DD-RSH-CAM band edges of the host in our DFT code (4 atoms): 9 s on 16 vCPUs (AMD EPYC).", "DD-RSH-CAM relaxation of the host's own cell in our DFT code (4 atoms): 46 s on 8 vCPUs (Intel Xeon).", "DD-RSH-CAM band edges of the host in our DFT code (4 atoms): 44 s on 8 vCPUs (Intel Xeon).", "DD-RSH-CAM relaxation, with a search for lower states, in our DFT code, 3 runs (72 atoms): 24 to 29 s each on one H100.", "HSE06 single point, with a search for lower states, in our DFT code (72 atoms): 15 s on one H100.", "DD-RSH-CAM single point, with a search for lower states, in our DFT code (72 atoms): 12 s on one H100.", "HSE06 single point of a reference in our DFT code, 2 runs (2 atoms): 22 to 28 s each on 8 vCPUs (AMD EPYC).", "r²SCAN single point, with a search for lower states, in our DFT code, 2 runs (72 atoms): 30 to 39 s each on 8 vCPUs (AMD EPYC).", "r²SCAN single point of a reference in our DFT code, 2 runs (2 atoms): 3 to 6 s each on 8 vCPUs (AMD EPYC)."]}